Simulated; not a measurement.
{"formula": "C16H17NO4SZn", "space_group": "P2_1", "property": "refractive index and optical absorption", "method": {"name": "r²SCAN+rVV10 by independent particles, moved to HSE06's gap, without excitons, local fields, phonons or spin–orbit coupling", "program": "dft", "known_error": "In our tests on 54 crystals with direct gaps over 1.2 eV, it missed the refractive index measured below the gap by 3% on average, while Abbe numbers were about a quarter too high, and absorption near the edge was often only half the measured."}, "notes": ["Local fields would lower the index and the absorption most for light polarised perpendicular to its chains.", "The onsets share the error of HSE06's gap. In our tests on 150 semiconductors to which it gave 1 to 4 eV, HSE06 missed the measured gap by 0.3 eV on average, and was up to about 1 eV too narrow in ionic ones.", "The remaining notes are on the crystal's structure and ground state.", "The gap in r²SCAN+rVV10 is typically 20 to 30% too narrow, by our tests."], "structure": {"cell": {"a": 9.503, "b": 7.559, "c": 11.45, "beta": 107.6}, "sites": [["N", "2a", 0.0227, -0.001, 0.281], ["H", "2a", -0.0189, 0.092, 0.9433], ["H", "2a", 0.0336, 0.5643, 0.8993], ["H", "2a", 0.0252, 0.1445, 0.7495], ["H", "2a", 0.1335, 0.7034, 0.7745], ["H", "2a", 0.1371, 0.4017, 0.4379], ["H", "2a", 0.1689, 0.3029, 0.3056], ["H", "2a", 0.2246, 0.3528, 0.6846], ["H", "2a", 0.2541, 0.0414, 0.7105], ["H", "2a", 0.2481, 0.515, 0.3623], ["H", "2a", 0.2641, 0.418, 0.8393], ["H", "2a", 0.3411, 0.5382, 0.7404], ["H", "2a", 0.4362, 0.8667, 0.8708], ["H", "2a", 0.3975, 0.1603, 0.2998], ["H", "2a", 0.4278, 0.6745, 0.5814], ["H", "2a", 0.4814, 0.6698, 0.2697], ["H", "2a", 0.5108, 0.7238, 0.0663], ["H", "2a", 0.4942, 0.3688, 0.3386], ["Zn", "2a", 0.168, 0.9346, 0.4403], ["C", "2a", 0.0479, 0.9971, 0.1757], ["C", "2a", 0.0824, 0.0414, 0.9314], ["C", "2a", 0.0849, 0.6615, 0.5833], ["C", "2a", 0.1069, 0.0728, 0.8204], ["C", "2a", 0.1096, 0.5896, 0.7124], ["C", "2a", 0.1712, 0.9209, 0.1479], ["C", "2a", 0.1861, 0.9488, 0.0268], ["C", "2a", 0.2156, 0.3845, 0.3865], ["C", "2a", 0.2364, 0.0147, 0.7978], ["C", "2a", 0.2437, 0.4669, 0.746], ["C", "2a", 0.2809, 0.8212, 0.2369], ["C", "2a", 0.3134, 0.8818, 0], ["C", "2a", 0.3367, 0.9182, 0.8866], ["C", "2a", 0.4006, 0.7469, 0.2014], ["C", "2a", 0.4166, 0.778, 0.0892], ["C", "2a", 0.4692, 0.2416, 0.3726], ["O", "2a", 0.0256, 0.1137, 0.5019], ["O", "2a", 0.1843, 0.7662, 0.5726], ["O", "2a", 0.279, 0.7931, 0.3474], ["O", "2a", 0.3368, 0.1028, 0.5235], ["S", "2a", 0.3786, 0.2846, 0.4855]], "relaxed_in": "r²SCAN+rVV10", "starting_structure": "a measured one from the Crystallography Open Database"}, "values": {"refractive_index_at_long_wavelengths": 1.8, "electronic_permittivity": 3.24, "refractive_index_at_589_nm": 1.88, "refractive_index_at_589_nm_by_polarisation": {"along b": 1.71, "at 37° from a": 1.86, "at 19° from c": 2.07}, "birefringence_at_long_wavelengths": 0.292, "birefringence_at_589_nm": 0.359, "abbe_number": 10, "onset_of_direct_absorption_at_1_per_μm_eV": 3.22, "onset_above_band_gap_eV": 0.02, "onset_of_direct_absorption_at_10_per_μm_eV": 3.23, "direct_absorption_at_589_nm_per_μm": 0, "efficiency_of_an_ideal_solar_cell_0.5_μm_thick_by_direct_absorption_percent": 1.4}, "ground_state": {"method": "r²SCAN+rVV10", "program": "dft", "energy_above_hull_meV_per_atom": 194, "magnetic_order": "none"}, "notes_on_the_results": {"notes": ["Every transition is moved up by 0.68 eV, which makes the least direct gap 3.22 eV, as in HSE06. That is also its band gap, to within 0.02 eV.", "The transition across r²SCAN+rVV10's least direct gap, at Γ, is weak: its Kane energy 2|p|²/m is 0.51 eV, as a mean over polarisations. The first transition at that point whose mean Kane energy is 1 eV or more lies 0.83 eV higher. But absorption is strong just above that gap, so the transition across the least direct gap doesn't describe the edge.", "The polarisations' onsets lie close together: their spread, from where one reaches 1 per μm to where all do, is 0.04 eV.", "Up to 10 eV, the mean ε₂, smoothed by 0.1 eV, has 5 peaks, of which the lowest in energy and the most prominent are 3.3 at 3.3 eV, 3.7 at 4.1 eV, 4.9 at 4.9 eV and 2.2 at 5.7 eV.", "The remaining notes are on the crystal's structure and ground state.", "Its volume ends 6% smaller than in the measured structure from which it began. The calculation leaves out thermal and zero-point expansion."]}, "run_times": {"this_property": ["HSE06 single point with band energies (80 atoms, 18 k-points, bands at 6 k-points): 56 s on 32 vCPUs (AMD EPYC).", "r²SCAN+rVV10 single point with independent-particle optics (80 atoms, 24 k-points, 12-point k-mesh for the optics, 319 bands, k·p interpolation between the k-points): 62 s on 16 vCPUs (AMD EPYC).", "r²SCAN+rVV10 single point with independent-particle optics (80 atoms, 24 k-points, 1 k-point for the optics, 111 empty bands): 56 s on 16 vCPUs (AMD EPYC).", "Together these used 61 vCPU-minutes."]}}